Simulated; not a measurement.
{"formula": "Nb5Si3", "space_group": "I4/mcm", "property": "relaxed structure and ground state", "method": {"name": "SCAN", "program": "VASP 6.6.1", "in_general": "The crystal is relaxed with density functional theory in VASP, a plane-wave PAW code, using SCAN, a meta-GGA functional, with spin. DFT starts from a learned potential's guess (PET-MAD or PET-OMat) where that lies near the starting structure, and from the starting structure too where the guess goes far. A few collinear magnetic orders are tried wherever a moment survives, and the relaxation keeps the starting symmetry unless such an order lowers it. All this is at 0 K, for perfectly ordered crystals, without zero-point energy, spin–orbit coupling, a Hubbard U or long-range dispersion forces. VASP gives the energies, forces and stresses, and our own optimiser moves the atoms and the cell, with the stress corrected for the finite cutoff."}, "structure": {"cell": {"a": 6.579, "c": 11.861}, "sites": [["Nb", "4c", 0, 0, 0], ["Nb", "16l", 0.1664, 0.6664, 0.1492], ["Si", "4a", 0, 0, 0.25], ["Si", "8h", 0.3711, 0.8711, 0]], "relaxed_in": "SCAN", "starting_structure": "a measured one from the Crystallography Open Database", "before_relaxation": {"space_group": "I4/mcm", "cell": {"a": 6.57, "c": 11.884}, "sites": [["Nb", "4c", 0, 0, 0], ["Nb", "16l", 0.166, 0.666, 0.15], ["Si", "4a", 0, 0, 0.25], ["Si", "8h", 0.375, 0.875, 0]]}}, "values": {"volume_Å3_per_atom": 16.04, "density_g_per_cm3": 7.1, "formation_energy_eV_per_atom": -0.707, "band_gap_eV": 0.0, "magnetic_order": "none"}, "measured": ["Measured at an unlisted temperature: a = 6.570 Å and c = 11.884 Å (Monatshefte für Chemie 86, 859, 1955; COD 1528784). The relaxed volume is 0.1% larger. In the measured cell, the relaxed fractional coordinates put every atom within 0.04 Å of its measured place. One Si atom's nearest Si in the measured crystal lies at 2.32 Å, and in the relaxed one those two lie 2.40 Å apart. Either the calculation or the measurement may be at fault, since published coordinates are often much less sure than the cell."], "notes_on_the_results": {"notes": ["Relaxed Nb₅Si₃: space group I4/mcm, 16 atoms in the primitive cell, 16.04 Å³ per atom, 7.10 g/cm³", "Neighbours: Nb1 has 6 Si (4 at 2.58 and 2 at 2.97 Å) and 8 Nb at 3.02 Å. Nb2 has 5 Si (1 at 2.60, 2 at 2.64 and 2 at 2.73 Å) and 11 Nb at 2.85 to 3.54 Å. Si1 has 10 Nb (8 at 2.73 and 2 at 2.97 Å). Si2 has 1 Si at 2.40 Å and 8 Nb (2 at 2.58, 2 at 2.60 and 4 at 2.64 Å).", "Formation energy: −0.707 eV per atom, from bcc Nb (space group Im-3m) and Si (space group Fd-3m).", "Magnetism: no moments. No lower state came from starting with parallel spins.", "Band gap (SCAN): none, so it is a metal. The density of states at the Fermi level, averaged over about 0.1 eV, is 0.36 per eV per atom."]}, "run_times": {"this_calculation": ["VASP, SCAN single point, 3 runs (16 atoms, light settings): from 5.6 min (5×5×5 k-mesh) to 31 min (5×5×5 k-mesh, spin-polarised) on 4 vCPUs (AMD EPYC), summing to 44 min.", "VASP, SCAN single point (16 atoms, 200 k-points): 3.2 min on 16 vCPUs (AMD EPYC).", "The learned potential PET-OMat, finite-difference Hessian to precondition DFT's relaxation, 2 runs (16 atoms): 11 to 13 s each on 4 vCPUs (Intel Xeon).", "VASP, SCAN relaxation, 2 runs (16 atoms, 3 steps): 4.5 min (75 k-points) and 9.2 min (200 k-points) on 16 vCPUs (AMD EPYC).", "VASP, SCAN single point with band energies (16 atoms, 200 k-points, bands at 61 k-points): 11 min on 16 vCPUs (AMD EPYC).", "Together these used 10 vCPU-hours."]}}